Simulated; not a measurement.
{"material": "amorphous Sb₅₇Se₃₀Te₁₃", "family": "selector and phase-change alloys", "design": {"base": "Sb", "second": "Te", "second_percent": 13, "third": "Se", "third_percent": 30, "fourth": null, "fourth_percent": 0}, "nominal_atomic_percent": {"Sb": 57.0, "Se": 30.0, "Te": 13.0}, "method": "One cell of this glass, which learned potentials quenched from the melt and DFT then relaxed. One cell's values scatter about the glass's. The melts were cooled under a load, which was chosen to bring six trial glasses near their measured densities. So fast a quench leaves more disorder than a real glass has, and the composition may really crystallise or unmix. The cells were relaxed in r²SCAN+rVV10 at one k-point, without spin, first by VASP and then more tightly by our DFT code, which moved this cell's atoms by up to 0.52 Å. The density, the neighbours, the spectrum and HSE06's levels are our DFT code's, of the cells as it left them. The moduli, the formation energy and any dielectric constant are VASP's, of the cells as VASP had left them. A cell counts as relaxed if no force is over 0.15 eV/Å. A learned potential proposes how the ions follow a strain or a field, and directions in which it slides are pinned. That can leave one cell's modulus a fifth too high. The moduli are Voigt's averages, an upper bound. Neighbours are counted within 0.4 Å of the sum of their covalent radii but not across four-membered rings, and their means are over the atoms. The mean bond length averages each kind of bond's median. The formation energy is from the elements' crystals and molecules, whose runs had their own cutoff and k-meshes, with no correction. The electrons' responses are plain r²SCAN's. The spectrum is our DFT code's, of independent electrons on a 2×2×2 mesh, with the empty bands raised by HSE06's shift. Tauc's line is fitted where α is 100,000 to 400,000 per cm. The index is at 1550 nm, from that spectrum alone. The index leaves out the defects' absorption, below the Tauc gap or under 0.25 eV in r²SCAN. A nearly gapless cell's index can be a fifth from the others'. In plain r²SCAN this cell's gap is 0.29 eV at Γ, but 0.01 eV on the spectrum's mesh, so a gap at Γ overstates its band gap.", "check_against_measurements": {"summary": "Against measurements on chalcogenide films and glasses, this method's mean error, and its root-mean-square error in a change, were: density 3% low and 4% (32 cases, and 1 with no value); Young's modulus 14% low and 20% (32 cases); index 7% high and 11% (18 cases); dielectric constant κ 4% high and 24% (8 cases, and 2 with no value); Tauc gap 22% low and 29% (27 cases). Over amorphous materials of all sorts, they were 1% high and 2% for 50 bond lengths, and 1% high and 13% for 53 coordination numbers. Between like materials the Tauc gap did no better than predicting no change. There were too few cases to judge dielectric constant κ. No formation energy or thermal conductivity was compared. The check didn't have our DFT code's relaxation, spectra and levels, so the errors with those are untested.", "properties": {"density": {"bar": "met", "least_change_taken_as_resolved": "10%"}, "Young's modulus": {"bar": "missed, with an error in a change of 20%, against a bar of 13% and 44% for predicting no change", "least_change_taken_as_resolved": "22%"}, "refractive index": {"bar": "missed, with an error in a change of 11%, against a bar of 3.5% and 22% for predicting no change", "least_change_taken_as_resolved": "13%"}, "mean bond length": {"bar": "missed, with an error in a change of 2.7% among films, against a bar of 2% and 22% for predicting no change", "least_change_taken_as_resolved": "4%"}, "mean coordination number": {"bar": "missed, with an error in a change of 13% (15% among films), against a bar of 10% and 69% for predicting no change", "least_change_taken_as_resolved": "17%"}}, "failed": {"Tauc gap, between like materials": "an error in a change of 29%, against a bar of 9% and 24% for predicting no change"}}, "atoms_in_the_cell": {"Sb": 56, "Se": 30, "Te": 13}, "density_g_per_cm3": 5.754, "youngs_modulus_gpa": null, "mean_coordination": 2.768, "mean_bond_length_angstrom": 2.787, "formation_energy_ev_per_atom": -0.045, "refractive_index": 4.87, "tauc_gap_ev": 0.32, "bulk_modulus_gpa": null, "shear_modulus_gpa": null, "hse06_gap_between_levels_at_gamma_ev": 0.412, "failures": ["It gave no response to a field. As VASP had left it, its gap in r²SCAN is under 0.25 eV, which is too narrow for a finite field."], "structure_from_the_learned_potential": {"cubic_cell_side_angstrom": 14.472, "positions_angstrom": {"Sb": [[5.877, 6.694, 3.075], [0.467, 2.548, 9.916], [4.33, 1.94, 1.468], [8.972, 1.189, 1.086], [8.538, 5.571, 14.456], [12.934, 1.849, 2.719], [12.156, 3.091, 6.09], [9.465, 12.634, 12.524], [6.959, 3.276, 0.818], [1.531, 8.348, 7.935], [6.862, 2.716, 9.191], [2.736, 7.961, 12.141], [11.679, 11.791, 14.242], [7.323, 9.9, 10.615], [0.764, 13.887, 0.17], [12.103, 13.677, 10.74], [3.784, 12.432, 2.354], [6.733, 7.173, 11.208], [4.522, 5.6, 9.107], [4.427, 11.807, 10.024], [7.127, 9.563, 0.284], [1.898, 3.346, 5.938], [11.894, 8.416, 5.945], [2.632, 12.101, 5.053], [13.294, 10.906, 5.868], [7.095, 4.035, 3.616], [7.904, 13.686, 8.252], [9.171, 1.269, 12.698], [14.244, 14.414, 8.908], [3.961, 8.949, 9.716], [12.243, 0.298, 6.826], [9.127, 7.867, 1.69], [12.773, 6.114, 1.166], [3.67, 2.607, 12.058], [12.021, 1.471, 12.63], [3.303, 12.827, 13.604], [5.592, 7.454, 5.881], [0.448, 9.169, 3.983], [4.915, 0.432, 5.315], [7.603, 13.059, 0.347], [9.273, 6.273, 6.271], [0.49, 9.665, 0.307], [3.194, 5.521, 2.973], [12.042, 12.575, 3.362], [9.495, 6.451, 11.907], [3.08, 1.241, 9.5], [7.18, 11.309, 4.023], [5.238, 9.789, 2.49], [3.333, 4.384, 0.285], [0.689, 3.271, 0.436], [8.138, 10.0, 7.422], [14.047, 14.343, 4.498], [14.369, 6.765, 9.831], [11.931, 10.192, 9.923], [10.292, 2.091, 4.037], [9.27, 3.668, 11.049]], "Se": [[0.25, 8.723, 11.53], [11.939, 7.719, 9.133], [13.692, 12.241, 12.667], [6.861, 5.262, 6.604], [4.321, 3.072, 8.051], [11.649, 14.043, 1.085], [2.999, 9.56, 5.155], [8.515, 7.831, 8.684], [2.149, 0.617, 2.249], [3.316, 6.302, 6.73], [11.874, 3.31, 10.771], [10.405, 11.245, 8.046], [9.556, 9.955, 11.976], [5.988, 3.862, 11.402], [4.868, 0.732, 13.443], [5.947, 13.891, 3.039], [1.049, 1.503, 12.906], [1.265, 7.655, 1.791], [2.504, 5.425, 10.675], [0.093, 4.05, 7.825], [5.795, 11.4, 12.222], [4.799, 12.557, 6.461], [2.89, 10.087, 13.909], [1.845, 0.862, 6.397], [2.336, 12.861, 11.131], [0.75, 11.512, 2.161], [8.543, 9.077, 4.968], [8.9, 11.486, 1.99], [4.264, 3.308, 4.02], [6.338, 0.31, 10.058]], "Te": [[10.069, 0.748, 9.117], [9.898, 5.149, 3.632], [14.3, 5.454, 13.332], [14.328, 6.949, 5.805], [7.476, 1.254, 6.263], [12.007, 8.889, 3.158], [9.909, 13.686, 4.8], [5.681, 7.193, 13.864], [10.303, 4.217, 7.894], [11.294, 8.091, 14.201], [0.01, 10.89, 8.405], [0.06, 4.037, 3.654], [10.945, 3.998, 0.407]]}}, "structure_relaxed_by_dft": {"cubic_cell_side_angstrom": 14.628, "positions_angstrom": {"Sb": [[5.852, 6.479, 3.121], [0.409, 2.274, 10.063], [4.391, 1.976, 1.328], [9.13, 1.393, 1.062], [8.737, 5.637, 14.61], [12.79, 2.06, 2.678], [12.284, 3.238, 6.204], [9.219, 13.253, 12.574], [6.974, 3.305, 0.906], [1.377, 8.358, 8.19], [6.837, 2.703, 9.338], [2.763, 8.004, 12.252], [11.468, 12.15, 14.1], [7.523, 10.061, 10.73], [0.923, 13.895, 0.343], [11.936, 13.991, 10.703], [4.177, 12.32, 2.323], [6.773, 7.385, 11.432], [4.441, 5.648, 9.168], [4.369, 11.854, 10.154], [7.421, 9.73, 0.343], [1.905, 3.259, 6.279], [11.986, 8.415, 6.084], [2.776, 12.067, 4.936], [13.554, 10.816, 5.837], [7.007, 3.911, 3.742], [8.032, 13.879, 8.433], [9.332, 1.527, 12.837], [14.271, 14.318, 8.973], [3.886, 8.988, 9.75], [12.713, 0.357, 6.572], [9.555, 7.986, 1.531], [13.31, 6.275, 0.972], [3.7, 2.606, 12.144], [12.165, 1.627, 12.564], [3.394, 12.817, 13.775], [5.57, 7.309, 5.934], [0.576, 9.105, 4.114], [4.845, 0.302, 5.459], [7.64, 13.54, 0.457], [9.108, 6.436, 6.385], [0.422, 9.945, 0.27], [3.154, 5.397, 3.0], [12.433, 12.652, 3.213], [9.558, 6.574, 12.027], [3.065, 1.133, 9.641], [7.513, 11.662, 4.136], [5.728, 9.884, 2.704], [3.311, 4.452, 0.223], [0.73, 3.197, 0.435], [8.337, 10.29, 7.39], [14.31, 0.028, 4.141], [14.346, 6.959, 10.168], [11.897, 10.398, 10.222], [10.35, 2.191, 4.278], [9.361, 3.948, 10.757]], "Se": [[0.32, 8.912, 11.781], [12.026, 7.969, 9.383], [13.515, 12.511, 12.593], [6.851, 5.157, 6.755], [4.159, 3.066, 8.191], [11.969, 14.167, 1.059], [3.026, 9.574, 5.433], [8.393, 8.035, 8.589], [2.21, 0.588, 2.234], [3.301, 6.273, 6.774], [11.94, 3.559, 10.836], [10.611, 11.38, 8.176], [9.792, 9.952, 12.007], [5.96, 3.909, 11.5], [4.905, 0.772, 13.514], [5.932, 14.137, 3.103], [1.056, 1.288, 13.267], [1.089, 7.617, 1.101], [2.469, 5.576, 10.837], [0.171, 4.002, 8.195], [5.784, 11.374, 12.322], [4.804, 12.585, 6.537], [2.917, 10.188, 14.197], [1.799, 0.751, 6.695], [2.279, 12.841, 11.368], [0.801, 11.365, 2.461], [9.015, 9.558, 4.977], [9.107, 12.054, 2.093], [3.932, 3.113, 3.949], [6.62, 0.345, 10.352]], "Te": [[10.249, 0.927, 8.755], [9.723, 5.008, 3.699], [14.358, 5.053, 13.2], [14.419, 6.934, 6.153], [7.376, 1.118, 6.404], [12.291, 8.621, 3.263], [10.55, 13.641, 5.148], [5.845, 7.506, 14.09], [10.604, 4.835, 8.126], [11.776, 8.301, 14.294], [0.208, 10.941, 8.331], [14.275, 4.06, 4.088], [11.085, 4.131, 0.289]]}}, "structure_as_vasp_had_left_it": {"cubic_cell_side_angstrom": 14.6, "positions_angstrom": {"Sb": [[5.905, 6.575, 3.077], [0.399, 2.451, 9.981], [4.379, 2.008, 1.322], [9.08, 1.289, 1.014], [8.805, 5.582, 0.095], [12.825, 2.107, 2.662], [12.275, 3.304, 6.135], [9.423, 12.762, 12.583], [6.986, 3.302, 0.831], [1.394, 8.349, 8.131], [6.938, 2.701, 9.345], [2.736, 7.99, 12.268], [11.722, 11.956, 14.24], [7.325, 9.891, 10.702], [0.894, 13.94, 0.299], [12.058, 13.841, 10.755], [4.077, 12.413, 2.337], [6.707, 7.202, 11.463], [4.473, 5.638, 9.102], [4.38, 11.857, 10.126], [7.275, 9.652, 0.324], [1.908, 3.388, 6.136], [11.953, 8.479, 6.039], [2.725, 12.199, 4.984], [13.491, 10.926, 5.879], [7.03, 3.969, 3.689], [7.94, 13.773, 8.41], [9.266, 1.3, 12.753], [14.277, 14.437, 8.905], [3.882, 9.002, 9.768], [12.472, 0.464, 6.668], [9.478, 8.037, 1.587], [13.275, 6.305, 1.08], [3.633, 2.594, 12.1], [12.139, 1.506, 12.636], [3.368, 12.841, 13.726], [5.621, 7.36, 5.908], [0.564, 9.25, 4.116], [4.937, 0.386, 5.427], [7.684, 13.298, 0.405], [9.23, 6.364, 6.346], [0.405, 9.905, 0.309], [3.184, 5.463, 2.955], [12.372, 12.71, 3.281], [9.517, 6.521, 12.077], [3.017, 1.217, 9.528], [7.426, 11.546, 4.153], [5.548, 9.882, 2.665], [3.27, 4.462, 0.188], [0.691, 3.174, 0.389], [8.288, 10.15, 7.454], [14.228, 0.104, 4.31], [14.369, 6.871, 10.106], [12.001, 10.307, 10.114], [10.353, 2.271, 4.2], [9.282, 3.744, 11.131]], "Se": [[0.283, 8.854, 11.744], [12.024, 7.868, 9.316], [13.685, 12.382, 12.636], [6.884, 5.171, 6.64], [4.209, 3.095, 8.094], [11.89, 14.152, 1.047], [3.004, 9.688, 5.423], [8.402, 7.897, 8.651], [2.192, 0.674, 2.215], [3.325, 6.328, 6.744], [11.867, 3.396, 10.858], [10.583, 11.298, 8.142], [9.613, 9.986, 12.027], [5.984, 3.851, 11.5], [4.845, 0.759, 13.486], [5.978, 14.104, 3.1], [1.04, 1.306, 13.083], [1.103, 7.63, 1.271], [2.51, 5.554, 10.786], [0.167, 4.146, 8.062], [5.736, 11.312, 12.334], [4.787, 12.668, 6.564], [2.868, 10.176, 14.131], [1.716, 0.881, 6.594], [2.291, 12.879, 11.304], [0.837, 11.494, 2.387], [8.8, 9.363, 4.994], [9.089, 11.895, 2.142], [4.088, 3.219, 3.948], [6.501, 0.31, 10.272]], "Te": [[10.178, 0.781, 8.962], [9.806, 5.082, 3.66], [14.362, 5.19, 13.236], [14.391, 7.0, 6.023], [7.493, 1.119, 6.378], [12.222, 8.792, 3.227], [10.393, 13.622, 5.094], [5.755, 7.361, 14.119], [10.581, 4.592, 8.032], [11.668, 8.273, 14.266], [0.116, 10.912, 8.424], [14.501, 4.171, 3.738], [11.164, 4.072, 0.321]]}}, "notes_on_the_results": {"why_null": "Values of youngs_modulus_gpa, bulk_modulus_gpa and shear_modulus_gpa that aren't known to be sound are left out."}, "run_times": ["melt and quench on a learned NEP in LAMMPS, and an anneal on PET-MAD-S 1.6, 6 runs (99 to 101 atoms): 722 to 980 s each on 4 vCPUs (AMD EPYC).", "r²SCAN+rVV10 relaxation in our DFT code, 5 runs (99 to 101 atoms): 157 to 331 s each on 8 vCPUs (AMD EPYC, Intel Xeon).", "r²SCAN optical spectrum and HSE06 levels in our DFT code, 5 runs (99 to 101 atoms): 121 to 201 s each on 16 vCPUs (AMD EPYC)."]}